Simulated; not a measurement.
{"formula": "TiCoSi", "space_group": "P-62m", "property": "phonon-limited electrical resistivity", "method": {"name": "An attempt at harmonic phonons and their coupling to the electrons by linear response in r²SCAN, without spin–orbit coupling, and then at the Boltzmann equation, whose result our own script scales to the converged plasma energy", "program": "dft", "known_error": "In our tests it gave 0.35 to 1.6 times the measured resistivities of 37 compounds, and typically 0.85 times."}, "notes": ["The remaining notes are on the crystal's structure and ground state.", "A real form can lie above another if it is made at high pressure or temperature. DFT can also misrank two forms, as r²SCAN puts rutile above anatase, and hcp Co above bcc.", "r²SCAN puts the magnetic metals Cr, Fe and Co too low in energy beside many of their compounds, so one that has been made can seem unstable, most of all where that element is among its competing phases.", "r²SCAN can give a metal moments that are too large, or that the real one lacks, and can choose the wrong order."], "caution": "Some of these results are doubtful; see the notes after them.", "structure": {"cell": {"a": 6.059, "c": 3.635}, "sites": [["Ti", "3f", 0.4316, 0, 0], ["Co", "3g", 0.7545, 0, 0.5], ["Si", "1a", 0, 0, 0], ["Si", "2d", "1/3", "2/3", 0.5]], "relaxed_in": "r²SCAN", "starting_structure": "a calculated one from the Materials Project"}, "values": {"resistivity_300K_microohm_cm": null}, "ground_state": {"method": "r²SCAN", "program": "dft", "energy_above_hull_meV_per_atom": 22, "magnetic_order": "antiferromagnetic"}, "notes_on_the_results": {"notes": ["No value is given. The ground state has moments, which a run in PBEsol didn't keep, and this calculation is of the crystal without them.", "The run for the linear response has 2.5 times as many states at the Fermi level as the ground state's, so its coupling could be that of another state. Relaxed again, its volume is 1.0% smaller and its cell's proportions change by 3%. The run's numbers follow all the same. They may be far off.", "The DFT code relaxed the crystal again in r²SCAN, where its volume is 1.0% smaller and its cell's proportions change by 3%. Linear response gave its harmonic phonons and their coupling to the electrons, on a mesh that stands for a supercell 11 Å wide. The electrons' smearing of 0.4 eV, with which the phonons were calculated, can hide a weak charge-density wave. For the sums over the Fermi surface, the phonons and their coupling were interpolated onto a much denser mesh.", "By the Boltzmann equation, phonons give a perfect crystal 94.2 μΩ cm at 300 K, as the inverse of its mean conductivity. It is 161 in the plane of a and b, and 51.5 along c.", "Carriers, in r²SCAN: a plasma energy of 2.18 eV, 0.98 states per eV per atom at the Fermi level, and a root mean square speed of 0.15 × 10⁶ m/s. The plasma energy is a root mean square over directions. It is 1.67 in the plane of a and b, and 2.95 along c. The density of states is averaged over much less than 0.1 eV, and a mean over that range differs from it.", "Scattering: λ = 0.39, and λ_tr = 0.45 with each collision counted by how much it turns the current. Half of λ_tr comes from phonons under 21.2 meV. The lifetime, by Drude's formula, is 10.9 fs.", "In μΩ cm, the resistivity is 1207 λ_tr over the square of the plasma energy in eV, times 0.92 for how fully 300 K excites the phonons, and times 0.90 for the rest: the current favours the states that scatter least, and the bands change within kT of the Fermi level. With only the temperature and the phonons' excitation changed, as in Ziman's formula, it rises by 0.388% per K at 300 K, and falls to 11.6 μΩ cm at 77 K, where that formula errs high. Half of the resistivity at 77 K comes from phonons under 15.6 meV.", "The mean free path, weighted by the current, is 2.24 nm. That is so short that a real crystal's resistivity would begin to saturate, below this value. A square wire 8 nm wide along c, the best of three directions at right angles, would have 58.7 μΩ cm, if its walls scatter every electron diffusely. Wires in other directions may differ: in our two tests on cubic metals, they gave up to 7% more in NiAl, and about twice as much in ReO₃.", "By Drude's formula, the resistivity is scaled from the plasma energy on the Fermi surface's mesh to the converged one. The mean free path isn't scaled, and its change with the mesh isn't given. With an eighth of the points on the mesh for the Fermi surface, the resistivity comes out within 1%, and the wire's differs by 1%. The full mesh's density of states is within 3% of the converged one. The phonons' own mesh wasn't refined. At q = (0, 0, 0.5) and q = (0.5, 0, 0.5) in the reciprocal axes of the cell that is given, where a distortion would double the primitive cell, the phonons are merely interpolated, so an instability there could be missed.", "The Fermi level lies on a narrow peak, where the density of states is 57% above its mean over about 0.2 eV either way. The smeared phonons don't feel that peak, and scattering would wash it out, so λ may be too high. Spin fluctuations are left out, and if they are strong here they would add to the resistivity.", "The remaining notes are on the crystal's structure and ground state.", "The crystal lies 22 meV per atom above another structure of this formula, one from the Materials Project in space group Pnma."]}, "run_times": {"this_property": ["r²SCAN single point, 2 runs (9 atoms): 6 s (112 k-points) and 25 s (1,053 k-points) on 4 vCPUs.", "r²SCAN relaxation (9 atoms, 360 k-points, 7 steps): 25 s on 4 vCPUs (Intel Xeon).", "r²SCAN DFPT electron–phonon coupling with its ground state, Boltzmann resistivity and Eliashberg equations (9 atoms, 324 k-points, 12-point q-mesh, 6,144-point fine k- and q-mesh): 17 min on 60 vCPUs (Intel Xeon).", "Together these used 17 vCPU-hours."]}}